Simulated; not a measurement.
{"fragment": "SiH2SiH2", "formula": "Si2H4", "face": "hexagonal MoSi₂(10-11)", "about": "Part of a network of reactions for the thermal atomic layer deposition of MoSi2 on itself. The slab was cut from the crystal at rev-vdW-DF2's lattice (a = 4.612, c = 6.600 Å), and is 6.8 Å thick, with its lowest 45% of atoms held and Si outermost. In rev-vdW-DF2 it had the lowest surface energy, by only 0.7%, of 24 endings of 6 low-index faces that aren't polar, each in its smallest cell, at chemical potentials midway between those of the film's equilibria with its two neighbouring solids. In rev-vdW-DF2's tests of this slab with Cl, CO and an adatom, a finer k-mesh than the energies' moved an energy of adsorption by up to 0.02 eV (1.5%), a wider cell (where the site was the same) by 0.02 eV (1.3%), and more held layers by 0.03 eV (2.0%), where the percentages are of those energies' mean size. The solid MoSi2 of a cycle's reactions is the usual form, against which this one's static energy is +0.028 eV an atom in rev-vdW-DF2. The film is taken to be this form of the crystal, though it may grow in another, or be amorphous.", "method": "Plane-wave PAW DFT. rev-vdW-DF2 made the structures and vibrations, from starts that learned potentials proposed, and r²SCAN+rVV10, optB88-vdW and RPBE are single points on those structures. optB88-vdW is close kin to rev-vdW-DF2, so their agreement shows little, and RPBE has no dispersion, so it binds large fragments too weakly. A star marks what is adsorbed. Each fragment is alone in its cell on a clean face, where a film that grows is crowded and rough. Energies are electronic, with no zero-point energy unless they say so. The slab is Mo18Si42, with its lowest 27 atoms held, in a cell of 1.07 nm² by 22.5 Å, with a dipole correction. Its k-mesh is 2×2 shifted for structures and 3×3 for energies, which are extrapolated from a Gaussian smearing of 0.2 eV. Each energy had a search for lower electronic states. rev-vdW-DF2's also tested for a magnet, and the other methods have spin only where it found one. Free molecules and solids were relaxed in rev-vdW-DF2 too, in cells and meshes of their own, and each method has one cutoff for them and the slab. Atoms count as bonded within 1.22 times the sum of their covalent radii plus 0.1 Å, and hollows of different stacking aren't told apart. Wavenumbers are with the slab held still, so by the reduced mass the stretch of a bond to one of its atoms is too low, by up to about half where that atom is much the lighter.", "search": "The learned potential PET-MAD relaxed 40 starts, which were made by docking it at random sites. It then tried 16 changes to the lowest. Another learned potential relaxed 96 more starts. DFT relaxed 4 of the proposed structures.", "known_errors": ["Against 9 binding energies of H, O and small molecules on Ru, Rh and Ir, derived from measurements, the mean absolute error was 0.33 eV (29% of the mean size) in rev-vdW-DF2, 0.49 (43%) in r²SCAN+rVV10, 0.33 (29%) in optB88-vdW and 0.29 (25%) in RPBE. In rev-vdW-DF2, all of them were too strong. RPBE's error is mostly that of NH₃ and two alkanes, which it binds too weakly or not at all. In rev-vdW-DF2, 7 differences between them of over 0.2 eV (0.61 on average) were 25% off, and 100% had the right sign. So rev-vdW-DF2 missed our pass mark (0.2 eV and 25%, with differences under 50% off and 85% right in sign). Trends between faces are barely tested. No measured case had a halogen, a precursor or a large ligand, or was on Mo or a compound.", "A random 75 early fragments were searched again, about three times as hard and from another seed. In rev-vdW-DF2 that found a state over 0.1 eV lower (3% of a mean formation energy) in 6 of them, by at most 0.8 eV. The larger ones among them had had about 50 to 65 starts on PET-MAD, where later ones have 112."], "first_starts_that_became_something_else_on_PET-MAD": {"SiH2SiH* + H*": 4, "2 SiH2*": 3}, "formation_energy_eV": {"reaction": "2 SiH4(g) → SiH2SiH2* + 2 H2(g)", "rev-vdW-DF2": -1.29, "r²SCAN+rVV10": -1.43, "optB88-vdW": -1.02, "RPBE": -0.36, "range": "1.07 eV, 104% of their mean size (0.41 eV without RPBE)", "signs": "agree"}, "in_rev-vdW-DF2": {"bonded": "Si to 1 Mo and 1 Si (×2); H to 1 Mo; H to 1 Si", "bonds_to_the_slab_Å": {"Si1–Si(s)": [2.35], "Si1–Mo(s)": [2.67], "H3–Mo(s)": [1.82], "Si4–Si(s)": [2.52], "Si4–Mo(s)": [2.54], "H5–Si(s)": [1.65]}, "own_bonds_Å": {"Si1–H2": 1.5, "Si1–H3": 1.72, "Si1–Si4": 2.33, "Si4–H5": 1.7, "Si4–H6": 1.5}, "bader_charge_e": -0.51, "bader_charges_e": {"Si1": 0.97, "H2": -0.62, "H3": -0.49, "Si4": 0.95, "H5": -0.71, "H6": -0.61}, "work_function_eV": {"clean": 5.07, "with_it": 4.71}, "d_band_centre_of_the_bonded_atoms_when_clean_eV": -0.19, "largest_move_of_a_slab_atom_Å": 0.72, "wavenumbers_cm-1": "137 154 207 265 302 320 412 450 560 611 621 663 918 1208 1419 1549 2074 2113", "poses_and_their_eV_above_it_on_the_structures_mesh": [["Si to 1 Mo and 1 Si (×2); H to 1 Mo; H to 1 Si", 0.0], ["Si to 1 Mo and 2 Si; Si to 1 Mo and 1 Si; H to 1 Mo", 0.14]], "structure_Å": "Si1 0.00 0.00 1.21; H2 -0.10 0.60 2.58; H3 0.49 1.53 0.60; Si4 1.38 -1.85 0.87; H5 0.03 -2.87 1.01; H6 2.03 -2.57 2.02; Mo(s) 0.70 1.05 -1.14; Si(s) -2.05 -0.55 0.20; Mo(s) 2.07 -1.88 -1.57; Si(s) -0.16 -3.19 -0.59"}, "doubts": ["Some of these results are doubtful; see the notes after them."], "notes_on_the_results": {"doubts": ["In DFT 2 of its 4 starts didn't stay whole, and the lowest of those became SiH2SiH* + H*, so this minimum may be a high and short-lived one, whose energy is no guide to how strongly the face binds it."]}, "run_times": ["a search for a fragment's poses with the learned potential PET-MAD (66 atoms): 142 s on 16 vCPUs (Intel Xeon).", "relaxations with a learned potential, and not DFT (66 atoms): 12 s on one shared H100.", "rev-vdW-DF2 relaxation of a slab, 5 runs (60 to 66 atoms): 35 to 123 s each on 16 vCPUs (AMD EPYC, Intel Xeon).", "rev-vdW-DF2 single point on a slab, with a search for lower electronic states, 3 runs (60 to 66 atoms): 17 to 214 s each on 16 vCPUs (AMD EPYC).", "r²SCAN+rVV10 single point on a slab, with a search for lower electronic states, 2 runs (60 to 66 atoms): 61 to 96 s each on 16 vCPUs (AMD EPYC).", "optB88-vdW single point on a slab, with a search for lower electronic states, 2 runs (60 to 66 atoms): 32 to 101 s each on 16 vCPUs (AMD EPYC, Intel Xeon).", "RPBE single point on a slab, with a search for lower electronic states, 2 runs (60 to 66 atoms): 23 to 34 s each on 16 vCPUs (AMD EPYC, Intel Xeon).", "rev-vdW-DF2 force constants of an adsorbate by finite differences in the DFT code (66 atoms): 303 s on 16 vCPUs (Intel Xeon)."]}